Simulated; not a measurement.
{"formula": "Sr2PdAu3As4", "space_group": "P-4m2", "property": "optical response and colour of a metal", "method": {"name": "r²SCAN", "program": "dft", "known_error": "In our tests on 21 metals, its reflectance near 633 nm missed the measured one by 4 percentage points in the median, but by 19 to 28 in copper, TiN and AuAl₂, and in an earlier test by 38 in VN."}, "notes": ["The spectrum is that of independent particles, without local fields or spin–orbit coupling. The free electrons' damping isn't calculated, but taken as 0.1 eV. The transitions between bands are smeared by 0.1 eV, and their lifetimes, which would smooth peaks and dips, are left out.", "A reflectance is a flat surface's at normal incidence, and the colour is that of its mirror reflection in daylight. They and ε are means over polarisations. The film is free-standing and has that mean ε, and the sunlight is AM1.5G. The sphere is far smaller than the wavelength, and a value for a range is a mean over photon energy. The dip is the lowest clear local minimum from 390 to 750 nm, and its place is only rough.", "r²SCAN puts the filled d bands of Au too high, so any transitions from them begin too low, in a true metal by some tenths of an eV.", "The lowest plasmon is taken as the first energy at which ε₁ rises through zero with an ε₂ under 2, or under 5 if that zero is sharp. The strongest peak of energy loss can lie far higher. Over 8 eV ε₁ often grazes zero, so the plasmon can be many eV wide, and another zero could have counted. Its energy hasn't been tested against measurement."], "values": {"unscreened_plasma_energy_of_free_electrons_eV": 3.85, "least_unscreened_plasma_energy_over_polarisations_eV": 2.6, "polarisation_of_plasmon_and_onset": "across c", "lowest_plasmon_eV": 12.81, "interband_onset_eV": null, "reflectance_percent": {"450 nm": 40, "550 nm": 36, "633 nm": 46, "650 nm": 48}, "permittivity_at_633_nm": {"ε1": -1.3, "ε2": 9.1}, "dip_in_reflectance": {"wavelength_nm": 540, "reflectance_percent": 35}, "interband_ε2": {"0.5 eV": 47, "0.75 eV": 55, "1 eV": 34, "1.25 eV": 19, "1.5 eV": 11, "2 eV": 8.6, "3 eV": 9.3, "5 eV": 7.1}, "plasmonic_quality_−ε1/ε2_at_633_nm": 0.14, "colour_CIELAB": {"L*": 68, "a*": 8, "b*": -2, "C*": 8}, "sunlight_absorbed_by_an_opaque_piece_percent": 46, "daylight_through_a_10_nm_film_percent": 44, "width_of_hyperbolic_range_eV": 0.0, "absorption_of_a_small_sphere_in_water_um2_per_um3": {"400 to 700 nm": 21, "700 to 1350 nm": 8.4}, "mean_interband_ε2_from_800_to_2500_nm": 34}, "structure": {"cell": {"a": 4.543, "c": 10.491}, "sites": [["Sr", "2g", 0, 0.5, 0.2458], ["Pd", "1a", 0, 0, 0], ["Au", "1b", 0.5, 0.5, 0], ["Au", "2g", 0, 0.5, 0.6321], ["As", "1c", 0.5, 0.5, 0.5], ["As", "1d", 0, 0, 0.5], ["As", "2g", 0, 0.5, 0.873]], "relaxed_in": "r²SCAN", "starting_structure": "a calculated one from the Alexandria database"}, "ground_state": {"method": "r²SCAN", "program": "dft", "energy_above_hull_meV_per_atom": 127, "magnetic_order": "none"}, "notes_on_the_results": {"notes": ["The free electrons' plasma energy is 3.85 eV (4.3 across c and 2.6 along c). The plasmon is given for light polarised across c, where the crystal conducts best. That polarisation's ε₁ first rises through zero at 2.19 eV, but with an ε₂ of 7.6 that is too damped to count as a plasmon. The lowest zero that is sharp, or has little loss, is the plasmon at 12.81 eV.", "Up to 8 eV, the mean ε₂ of the transitions between bands has local peaks of 60 at 0.7 eV and 11 at 2.6 eV. For light polarised across c, the ε₂ of the transitions between bands is already over 1 at 0.3 eV, the lowest energy that is looked at, so no onset is given. A clear window, in which it stays under 1 just above the plasmon, is looked for only where the plasmon lies under 5 eV.", "At 633 nm, by axis, ε is −3.7 + 8.9i across c and 3.5 + 9.3i along c. Depending on the polarisation, it reflects 51% across c and 36% along c, a contrast of 15 points.", "Between 0.5 and 5 eV, a small sphere of it in water absorbs with its most prominent peak at 2.10 eV, where its cross-section for each volume is 23 μm² per μm³ and ε is −1.5 + 7.9i for the polarisation that absorbs most. By 5 eV that cross-section has risen further, to 60. The sphere's plasmon needs ε₁ near −3.5 and a small ε₂.", "From 4.04 eV to 5.19 eV, ε₁ is negative for one polarisation and positive for another, and that is the widest of several such stretches. But to count as hyperbolic it has to be larger in size than ε₂ in both, and no such range is 0.05 eV wide. Within that stretch it comes nearest at 4.92 eV, where ε is −0.75 + 6.8i across c and 2.7 + 8.4i along c."]}, "run_times": {"this_property": ["r²SCAN single point with independent-particle optics (10 atoms, 294 k-points, 147-point k-mesh for the optics, 156 bands, k·p interpolation between the k-points): 2.8 min on 4 vCPUs (Intel Xeon)."]}}